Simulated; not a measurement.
{"material": "amorphous Ge₂₉Sb₂₇Te₂₄Se₂₀", "family": "selector and phase-change alloys", "design": {"base": "Ge", "second": "Te", "second_percent": 24, "third": "Sb", "third_percent": 27, "fourth": "Se", "fourth_percent": 20}, "nominal_atomic_percent": {"Ge": 29.0, "Sb": 27.0, "Se": 20.0, "Te": 24.0}, "method": "One cell of this glass, which learned potentials quenched from the melt and DFT then relaxed. One cell's values scatter about the glass's. The melts were cooled under a load, which was chosen to bring six trial glasses near their measured densities. So fast a quench leaves more disorder than a real glass has, and the composition may really crystallise or unmix. VASP then calculated the cells in r²SCAN+rVV10 at one k-point, without spin. A cell counts as relaxed if no force is over 0.15 eV/Å. A learned potential proposes how the ions follow a strain or a field, and directions in which it slides are pinned. That can leave one cell's modulus a fifth too high. The moduli are Voigt's averages, an upper bound. Neighbours are counted within 0.4 Å of the sum of their covalent radii but not across four-membered rings, and their means are over the atoms. The mean bond length averages each kind of bond's median. The formation energy is from the elements' crystals and molecules, whose runs had their own cutoff and k-meshes, with no correction. The electrons' responses are plain r²SCAN's. The spectrum is of independent electrons on a finer mesh, with the empty bands raised by HSE06's shift. Tauc's line is fitted where α is 100,000 to 400,000 per cm. The index is at 1550 nm, from that spectrum alone. The index leaves out the defects' absorption, below the Tauc gap or under 0.25 eV in r²SCAN. A nearly gapless cell's index can be a fifth from the others'.", "check_against_measurements": {"summary": "Against measurements on chalcogenide films and glasses, this method's mean error, and its root-mean-square error in a change, were: density 3% low and 4% (32 cases, and 1 with no value); Young's modulus 14% low and 20% (32 cases); index 7% high and 11% (18 cases); dielectric constant κ 4% high and 24% (8 cases, and 2 with no value); Tauc gap 22% low and 29% (27 cases). Over amorphous materials of all sorts, they were 1% high and 2% for 50 bond lengths, and 1% high and 13% for 53 coordination numbers. Between like materials the Tauc gap did no better than predicting no change. There were too few cases to judge dielectric constant κ. No formation energy or thermal conductivity was compared.", "properties": {"density": {"bar": "met", "least_change_taken_as_resolved": "10%"}, "Young's modulus": {"bar": "missed, with an error in a change of 20%, against a bar of 13% and 44% for predicting no change", "least_change_taken_as_resolved": "22%"}, "refractive index": {"bar": "missed, with an error in a change of 11%, against a bar of 3.5% and 22% for predicting no change", "least_change_taken_as_resolved": "13%"}, "mean bond length": {"bar": "missed, with an error in a change of 2.7% among films, against a bar of 2% and 22% for predicting no change", "least_change_taken_as_resolved": "4%"}, "mean coordination number": {"bar": "missed, with an error in a change of 13% (15% among films), against a bar of 10% and 69% for predicting no change", "least_change_taken_as_resolved": "17%"}}, "failed": {"Tauc gap, between like materials": "an error in a change of 29%, against a bar of 9% and 24% for predicting no change"}}, "atoms_in_the_cell": {"Ge": 30, "Sb": 28, "Se": 21, "Te": 25}, "density_g_per_cm3": 5.391, "youngs_modulus_gpa": 28.076, "mean_coordination": 2.942, "mean_bond_length_angstrom": 2.671, "formation_energy_ev_per_atom": -0.003, "static_dielectric_constant": 29.713, "refractive_index": 4.585, "tauc_gap_ev": 0.471, "bulk_modulus_gpa": 23.024, "shear_modulus_gpa": 10.826, "electronic_dielectric_constant": 17.612, "hse06_gap_between_levels_at_gamma_ev": 0.706, "failures": [], "structure_from_the_learned_potential": {"cubic_cell_side_angstrom": 14.666, "positions_angstrom": {"Ge": [[8.371, 1.302, 5.144], [5.386, 12.683, 7.635], [5.25, 3.895, 5.221], [14.587, 2.434, 2.948], [5.21, 7.671, 14.309], [9.489, 12.353, 4.421], [8.012, 1.449, 8.956], [10.262, 10.711, 1.241], [11.3, 14.015, 13.735], [7.403, 9.707, 10.711], [7.415, 9.156, 3.823], [2.626, 14.426, 10.72], [6.128, 9.246, 5.961], [1.329, 13.51, 7.031], [5.105, 3.258, 11.024], [4.799, 8.982, 11.119], [3.383, 2.458, 14.451], [10.908, 6.429, 7.502], [13.817, 8.464, 0.373], [10.17, 2.888, 13.741], [7.709, 6.809, 3.044], [11.016, 3.216, 10.002], [2.431, 3.391, 11.033], [3.008, 11.154, 4.762], [12.022, 12.257, 7.108], [13.164, 6.127, 8.35], [10.915, 2.361, 1.378], [2.904, 0.037, 2.253], [7.848, 10.595, 0.291], [6.302, 10.398, 8.255]], "Sb": [[7.663, 5.164, 5.165], [8.034, 13.347, 6.4], [13.166, 6.092, 3.661], [0.678, 4.677, 5.073], [0.015, 2.103, 6.411], [5.5, 0.714, 8.157], [12.916, 9.794, 7.729], [9.378, 5.265, 9.39], [10.161, 9.02, 7.445], [6.67, 12.694, 13.772], [11.622, 14.477, 1.69], [9.723, 12.417, 8.407], [3.35, 9.591, 14.489], [11.377, 11.387, 13.33], [1.46, 5.666, 0.593], [10.923, 6.522, 11.55], [3.844, 6.268, 8.556], [1.785, 13.081, 12.916], [14.038, 11.092, 14.488], [12.693, 12.373, 10.864], [3.618, 5.989, 12.944], [10.319, 0.536, 10.018], [9.801, 5.641, 1.758], [9.142, 0.645, 12.688], [0.729, 6.848, 7.072], [4.319, 11.499, 12.576], [3.237, 4.982, 3.527], [0.058, 13.014, 3.435]], "Se": [[8.925, 2.709, 7.143], [14.359, 6.637, 13.607], [13.186, 11.228, 2.343], [9.693, 9.956, 3.905], [1.401, 1.555, 9.748], [0.967, 11.351, 6.028], [12.977, 1.569, 4.575], [5.869, 1.545, 4.953], [1.687, 5.452, 9.937], [4.793, 12.642, 5.269], [2.509, 8.405, 12.233], [4.111, 9.466, 8.851], [7.669, 2.918, 10.839], [0.447, 0.234, 1.515], [3.621, 2.7, 2.184], [5.285, 3.561, 13.518], [11.729, 13.022, 4.872], [2.314, 11.869, 2.553], [12.906, 3.71, 1.592], [3.789, 0.123, 14.459], [13.211, 7.259, 10.429]], "Te": [[8.963, 13.592, 2.139], [1.075, 3.085, 13.417], [0.906, 8.019, 2.279], [8.721, 3.009, 2.674], [10.938, 5.155, 5.236], [12.193, 3.781, 12.33], [10.06, 9.178, 10.271], [6.038, 10.598, 2.179], [7.603, 8.409, 13.441], [2.286, 0.603, 5.358], [8.065, 12.218, 11.407], [3.743, 8.655, 4.94], [4.084, 3.634, 7.556], [13.373, 0.089, 12.257], [5.702, 6.219, 10.705], [11.191, 8.172, 0.619], [13.653, 14.127, 8.106], [2.836, 12.507, 8.92], [8.642, 4.994, 13.858], [0.386, 10.954, 11.334], [6.863, 7.023, 7.152], [13.284, 3.56, 8.779], [5.132, 0.411, 11.04], [13.892, 8.58, 5.242], [5.612, 6.149, 1.721]]}}, "structure_relaxed_by_dft": {"cubic_cell_side_angstrom": 14.758, "positions_angstrom": {"Ge": [[8.35, 1.439, 5.121], [5.914, 12.676, 7.488], [5.226, 3.998, 5.134], [0.012, 2.375, 2.934], [5.27, 7.77, 14.227], [9.516, 12.425, 4.407], [8.058, 1.484, 9.086], [10.367, 10.784, 1.192], [11.401, 14.245, 13.855], [7.509, 9.699, 10.923], [7.523, 9.21, 3.851], [2.636, 14.449, 10.819], [6.241, 9.27, 5.996], [1.329, 13.533, 7.149], [5.174, 3.177, 11.068], [4.812, 8.993, 11.193], [3.361, 2.485, 14.59], [10.964, 6.525, 7.408], [13.854, 8.551, 0.408], [10.238, 3.01, 13.89], [7.727, 6.879, 3.035], [11.072, 3.247, 10.108], [2.431, 3.307, 11.197], [3.112, 11.289, 4.844], [12.116, 12.352, 7.109], [13.161, 6.002, 8.354], [10.956, 2.422, 1.433], [2.95, 0.001, 2.316], [7.938, 10.719, 0.262], [6.439, 10.347, 8.324]], "Sb": [[7.679, 5.225, 5.155], [8.254, 13.557, 6.48], [13.049, 5.855, 3.622], [0.693, 4.661, 4.967], [0.089, 2.154, 6.432], [5.601, 0.499, 8.405], [12.871, 9.816, 7.703], [9.533, 5.35, 9.399], [10.071, 9.268, 7.413], [6.674, 12.777, 13.82], [11.697, 14.647, 1.736], [9.819, 12.22, 8.408], [3.324, 9.616, 14.496], [11.521, 11.612, 13.457], [1.481, 5.821, 0.696], [11.021, 6.622, 11.569], [3.698, 6.224, 8.587], [1.8, 13.169, 13.062], [14.187, 11.183, 14.648], [12.815, 12.57, 10.948], [3.563, 6.013, 12.994], [10.406, 0.631, 10.177], [9.868, 5.769, 1.794], [9.232, 0.769, 12.806], [0.618, 6.787, 7.024], [4.31, 11.573, 12.628], [3.198, 4.996, 3.342], [0.058, 13.084, 3.531]], "Se": [[8.779, 2.821, 7.211], [14.341, 6.679, 13.804], [13.188, 11.387, 2.351], [9.807, 10.028, 3.935], [1.449, 1.485, 9.819], [1.038, 11.374, 6.074], [13.169, 1.496, 4.576], [5.869, 1.668, 4.798], [1.657, 5.333, 10.033], [4.869, 12.822, 5.25], [2.471, 8.449, 12.258], [4.199, 9.529, 8.882], [7.695, 2.98, 10.954], [0.486, 0.138, 1.56], [3.778, 2.718, 2.191], [5.236, 3.587, 13.58], [11.719, 13.196, 4.916], [2.333, 11.999, 2.632], [13.021, 3.729, 1.639], [3.853, 0.151, 14.608], [13.342, 7.137, 10.454]], "Te": [[9.047, 13.753, 2.156], [1.019, 3.115, 13.668], [0.806, 8.15, 2.371], [8.778, 3.103, 2.692], [11.072, 4.808, 5.366], [12.222, 3.855, 12.417], [10.137, 9.229, 10.293], [6.152, 10.639, 2.163], [7.78, 8.478, 13.542], [2.316, 0.558, 5.474], [8.112, 12.279, 11.481], [3.826, 8.808, 4.967], [3.958, 3.669, 7.425], [13.513, 0.169, 12.387], [5.594, 6.196, 10.729], [11.214, 8.264, 0.485], [13.723, 14.252, 8.142], [2.905, 12.604, 8.979], [8.649, 5.073, 14.059], [0.378, 11.093, 11.474], [6.806, 6.991, 7.181], [13.351, 3.431, 8.869], [5.182, 0.282, 11.213], [13.813, 8.518, 5.314], [5.593, 6.356, 1.664]]}}, "run_times": ["melt and quench on a learned NEP in LAMMPS, and an anneal on PET-MAD-S 1.6, 6 runs (96 to 104 atoms): 970 to 1,505 s each on 4 vCPUs (AMD EPYC).", "r²SCAN+rVV10 relaxation in VASP, 6 runs (96 to 104 atoms): 320 to 1,827 s each on 16 vCPUs (AMD EPYC).", "r²SCAN response to a field in VASP, with no result: 58 s on 16 vCPUs (Intel Xeon).", "r²SCAN+rVV10 elastic constants in VASP, 6 runs (96 to 104 atoms): 462 to 2,190 s each on 16 vCPUs (AMD EPYC, Intel Xeon).", "HSE06 levels in VASP, 4 runs (96 to 104 atoms): 204 to 299 s each on 16 vCPUs (AMD EPYC, Intel Xeon).", "r²SCAN optical spectrum in VASP, 4 runs (96 to 104 atoms): 489 to 876 s each on 16 vCPUs (AMD EPYC, Intel Xeon).", "r²SCAN response to a field in VASP, 3 runs (96 to 104 atoms): 3,728 to 4,540 s each on 16 vCPUs (AMD EPYC).", "r²SCAN+rVV10 force constants in VASP, 3 runs (96 to 104 atoms): 395 to 697 s each on 16 vCPUs (AMD EPYC)."]}